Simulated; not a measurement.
{"step": "SiH2F* → SiH2* + F*", "face": "PtSi(011)", "about": "Part of a network of reactions for the thermal atomic layer deposition of PtSi on itself. The slab was cut from the crystal at rev-vdW-DF2's lattice (a = 5.657, b = 3.626, c = 5.967 Å), and is 8.2 Å thick, with its lowest 50% of atoms held and Si outermost. In rev-vdW-DF2 it had the lowest surface energy of 37 endings of 9 low-index faces that aren't polar, each in its smallest cell, at chemical potentials midway between those of the film's equilibria with its two neighbouring solids. In rev-vdW-DF2's tests of this slab with Cl, CO and an adatom, a finer k-mesh than the energies' moved an energy of adsorption by up to 0.02 eV (1.4%), and more held layers by 0.11 eV (9.7%), where the percentages are of those energies' mean size.", "method": "Plane-wave PAW DFT in our DFT code. rev-vdW-DF2 made the structures and vibrations, from starts that learned potentials proposed, and r²SCAN+rVV10, optB88-vdW and RPBE are single points on those structures. optB88-vdW is close kin to rev-vdW-DF2, so their agreement shows little, and RPBE has no dispersion, so it binds large fragments too weakly. A star marks what is adsorbed. Each fragment is alone in its cell on a clean face, where a film that grows is crowded and rough. Energies are electronic, with no zero-point energy unless they say so. The slab is Pt48Si48, with its lowest 48 atoms held, in a cell of 1.58 nm² by 25 Å, with a dipole correction. Its k-mesh is 2×2 shifted for structures and 2×2 shifted for energies, which are extrapolated from a Gaussian smearing of 0.2 eV. Each energy had a search for lower electronic states. rev-vdW-DF2's also tested for a magnet, and the other methods have spin only where it found one. Wavenumbers are with the slab held still, so by the reduced mass the stretch of a bond to one of its atoms is too low, by up to about half where that atom is much the lighter. Reactants and products are each at their lowest found, and apart, from runs that aren't among those timed here. Atoms count as bonded within 1.22 times the sum of their covalent radii plus 0.1 Å, and hollows of different stacking aren't told apart.", "search": "The learned potential PET-MAD began 18 scans and 40 guesses with the bonds half made, and refined the lowest, which it also tried at 24 other places. Another learned potential climbed from 32 copies of the lowest tops. DFT tried 4 of the lowest paths, and a lower one may exist. Moves between sites and conformers are taken to be faster than the step. One calculator jumped between all these structures, which is the likely cause of any warning on its trajectory's energy.", "known_errors": ["Against 15 barriers of small molecules on Ru, Rh, Ir and NiAl, derived from measurements (three are those of functionals that match molecular beams, one of them RPBE), the mean absolute error was 0.41 eV (46% of the mean size) in rev-vdW-DF2, 0.50 (55%) in r²SCAN+rVV10, 0.35 (39%) in optB88-vdW and 0.16 (18%) in RPBE. On average rev-vdW-DF2 put the 7 from the gas 0.56 eV (77%) too low, the 5 splittings on the surface 0.29 eV (31%) too low and the 3 recombinations 0.28 eV (22%) too high. In rev-vdW-DF2, 29 differences between them of over 0.2 eV (0.87 on average) were 58% off, and 86% had the right sign. So rev-vdW-DF2 missed our pass mark (0.2 eV and 25%, with differences under 50% off and 85% right in sign). RPBE met it. Trends between faces are barely tested. No measured case had a halogen, a precursor or a large ligand, or was on Mo or a silicide.", "A random 162 steps were searched again on PET-MAD alone, about three times as hard and from another seed. In rev-vdW-DF2 its top was over 0.1 eV lower (about 14% of a typical barrier) in 24, and that much higher in 11. Only 10 of the lower ones were converged saddles that lead to the products, and those were at most 0.5 eV lower.", "As a test of the program alone, VASP made r²SCAN+rVV10 single points on the same structures for 1099 steps of smaller fragments without spin. Its barriers differed from our DFT code's by a mean 0.004 eV (0.6% of their mean size), and by at most 0.03."], "outcome": "The top is a saddle that was converged on DFT's forces, with a negative curvature along its mode. DFT relaxations from its two sides gave the structures before and after it. Those could stop at 0.05 eV/Å, so either may be a shelf and no true minimum.", "top_above_the_reactants_eV": {"rev-vdW-DF2": 0.55, "r²SCAN+rVV10": 0.63, "optB88-vdW": 0.6, "RPBE": 0.85, "range": "0.30 eV, 46% of their mean size (0.08 eV without RPBE)"}, "reaction_energy_eV": {"rev-vdW-DF2": -0.36, "r²SCAN+rVV10": -0.5, "optB88-vdW": -0.29, "RPBE": -0.19, "range": "0.31 eV, 93% of their mean size (0.21 eV without RPBE)", "signs": "agree"}, "rates": {"about": "By transition-state theory, at kT/h over the highest in free energy of the top and the two sides, with no tunnelling, diffusion or count of equivalent paths. Where two fragments meet, a constant is per site, and is to be multiplied by both coverages. The adsorbate's atoms vibrate harmonically on a rigid slab, with imaginary modes and those under 50 cm⁻¹ raised to that, which understates the entropy of what is loosely bound.", "°C": [200, 300, 400], "forward": {"rev-vdW-DF2_zero_point_change_to_the_top_eV": -0.03, "rev-vdW-DF2_prefactor_over_the_top_at_300_°C_per_s": "6.7e+11", "log10_rate_constant_per_s": {"rev-vdW-DF2": [6.3, 7.3, 8.0], "r²SCAN+rVV10": [5.5, 6.6, 7.4], "optB88-vdW": [5.7, 6.8, 7.6], "RPBE": [3.1, 4.6, 5.7], "range": [3.2, 2.7, 2.3], "range_without_RPBE": [0.8, 0.7, 0.6]}}, "backward": {"rev-vdW-DF2_zero_point_change_to_the_top_eV": -0.01, "rev-vdW-DF2_prefactor_over_the_top_at_300_°C_per_s": "5.3e+12", "log10_rate_constant_per_s": {"rev-vdW-DF2": [3.1, 4.8, 6.0], "r²SCAN+rVV10": [0.8, 2.9, 4.4], "optB88-vdW": [3.3, 4.9, 6.1], "RPBE": [1.7, 3.6, 5.0], "range": [2.5, 2.0, 1.7], "range_without_RPBE": [2.5, 2.0, 1.7]}}}, "in_rev-vdW-DF2": {"apart": {"SiH2F*": "Si to 1 Si", "F*": "F to 1 Si", "SiH2*": "Si to 1 Pt and 1 Si"}, "along_the_path": {"before": {"eV_against_the_top_on_the_structures_mesh": -0.04, "parting_F1–Si2_Å": 1.88, "bonded": "F to 1 Si; Si to 1 Pt"}, "top": {"eV_against_the_top_on_the_structures_mesh": 0.0, "parting_F1–Si2_Å": 2.2, "bonded": "F to 1 Si; Si to 2 Pt"}, "after": {"eV_against_the_top_on_the_structures_mesh": -0.67, "parting_F1–Si2_Å": 3.26, "bonded": "F to 1 Si; Si to 2 Pt"}}, "at_the_top": {"bonds_to_the_slab_Å": {"F1–Si(s)": [1.71], "Si2–Pt(s)": [2.36, 3.01]}, "own_bonds_Å": {"F1–Si2": 2.2, "Si2–H3": 1.49, "Si2–H4": 1.49}, "bader_charge_e": -0.15, "bader_charges_e": {"F1": -0.88, "Si2": 1.99, "H3": -0.64, "H4": -0.62}, "work_function_eV": {"clean": 5.07, "with_it": 4.95}, "d_band_centre_of_the_bonded_atoms_when_clean_eV": -3.4, "largest_move_of_a_slab_atom_Å": 0.25, "wavenumbers_cm-1": "112i 95 124 167 295 446 473 547 729 931 2124 2159", "structure_Å": "F1 0.00 0.00 1.36; Si2 -0.97 1.98 1.28; H3 0.18 2.68 1.92; H4 -1.78 1.35 2.36; Si(s) 0.48 -0.54 -0.18; Pt(s) 0.71 1.69 -1.20; Pt(s) -2.01 2.65 -0.72"}}, "run_times": ["a search for a fragment's poses with the learned potential PET-MAD (100 atoms): 153 s on 16 vCPUs (AMD EPYC).", "a search for a step's saddles with the learned potential PET-MAD (100 atoms): 1,444 s on 16 vCPUs (AMD EPYC).", "rev-vdW-DF2 search for a saddle and its ends in our DFT code, with the learned potential PET-MAD choosing the steps, 2 runs (100 atoms): 317 to 1,103 s each on 16 vCPUs (AMD EPYC).", "rev-vdW-DF2 relaxation of a slab in our DFT code (96 atoms): 43 s on 16 vCPUs (AMD EPYC).", "rev-vdW-DF2 single point on a slab in our DFT code, with a search for lower electronic states, 3 runs (96 to 100 atoms): 25 to 437 s each on 16 vCPUs (AMD EPYC).", "r²SCAN+rVV10 single point on a slab in our DFT code, with a search for lower electronic states, 2 runs (96 to 100 atoms): 137 to 151 s each on 16 vCPUs (AMD EPYC).", "optB88-vdW single point on a slab in our DFT code, with a search for lower electronic states, 2 runs (96 to 100 atoms): 36 to 42 s each on 16 vCPUs (AMD EPYC).", "RPBE single point on a slab in our DFT code, with a search for lower electronic states, 2 runs (96 to 100 atoms): 25 to 26 s each on 16 vCPUs (AMD EPYC).", "searches for saddles and their ends with a learned potential, and not DFT (100 atoms): 50 s on one shared H100.", "rev-vdW-DF2 force constants of an adsorbate by finite differences in our DFT code (100 atoms): 1,181 s on 16 vCPUs (Intel Xeon)."]}